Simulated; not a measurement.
{"step": "cyclo[C(CHC)CHCHCHCH]* → CHCHCHC(CH)CHC*", "covered_by": "CN*, 2 in the cell, or 2.0 a nm²", "face": "Ru(0001)", "about": "Part of a network of reactions for the thermal atomic layer deposition of Ru on itself. The slab was cut from the crystal at rev-vdW-DF2's lattice (a = 2.711, c = 4.276 Å), and is 6.4 Å thick, with its lowest 50% of atoms held. In rev-vdW-DF2's tests of this slab with Cl, CO and an adatom, a finer k-mesh than the energies' moved an energy of adsorption by up to 0.01 eV (0.5%), a wider cell (where the site was the same) by 0.01 eV (0.6%), and more held layers by 0.07 eV (3.3%), where the percentages are of those energies' mean size.", "method": "Plane-wave PAW DFT in our DFT code. rev-vdW-DF2 made the structures and vibrations, from starts that learned potentials proposed, and r²SCAN+rVV10, optB88-vdW and RPBE are single points on those structures. optB88-vdW is close kin to rev-vdW-DF2, so their agreement shows little. RPBE has no dispersion, so it binds large fragments too weakly, to the slab and to each other. A star marks what is adsorbed. Energies are electronic, with no zero-point energy unless they say so. PET-MAD ran with D3 dispersion. The slab is Ru64, with its lowest 32 atoms held, in a cell of 1.02 nm² by 22.5 Å, with a dipole correction. Its k-mesh is 2×2 shifted for structures and 3×3 shifted for energies, which are extrapolated from a Gaussian smearing of 0.2 eV. Each energy had a search for lower electronic states. rev-vdW-DF2's also tested for a magnet, and the other methods have spin only where it found one. In a bond or a structure the slab's atoms are marked (s) and the layer's (l), and z is from the slab's highest atom under the layer alone. Atoms count as bonded within 1.22 times the sum of their covalent radii plus 0.1 Å, and hollows of different stacking aren't told apart. Wavenumbers are with the slab held still, so by the reduced mass the stretch of a bond to one of its atoms is too low, by up to about half where that atom is much the lighter. The layer is held still too, so the stretch of a heavy atom's bond to one of its light atoms can be several times too low. The layer's copies are spectators, and whatever the equation names is added to them. Every structure has that same count, which stay whole on the slab but are arranged anew, and its energy is taken against the layer alone, as its own search arranged it, which needn't be the lowest way. What is added can squeeze the spectators into the rest of a small cell, which can cost more than on a wide face at this coverage. Only a metal atom that is added, bare or in a complex, may bond to spectators, and not if one of its ligands is their like. Any other bond to one counts as another species, and so as another step. Whether such a layer would form, or last at a process's temperature, isn't tested here. Each reactant and product is at its lowest found, in a cell of its own with the whole layer.", "the_layer_alone_in_rev-vdW-DF2": {"copies_by_their_bonds": {"C to 3 Ru; N to 2 Ru": 2}}, "search": "The learned potential PET-MAD began 18 scans and 40 guesses with the bonds half made, tried tops in 64 further arrangements of the spectators, and refined the lowest. DFT tried 3 of its lowest paths, and a lower one may exist. Moves between sites, of the spectators too, are taken to be faster than the step.", "known_errors": ["Against 15 barriers of small molecules on Ru, Rh, Ir and NiAl, derived from measurements (three are those of functionals that match molecular beams, one of them RPBE), the mean absolute error was 0.41 eV (46% of the mean size) in rev-vdW-DF2, 0.50 (55%) in r²SCAN+rVV10, 0.35 (39%) in optB88-vdW and 0.16 (18%) in RPBE. On average rev-vdW-DF2 put the 7 from the gas 0.56 eV (77%) too low, the 5 splittings on the surface 0.29 eV (31%) too low and the 3 recombinations 0.28 eV (22%) too high. In rev-vdW-DF2, 29 differences between them of over 0.2 eV (0.87 on average) were 58% off, and 86% had the right sign. So rev-vdW-DF2 missed our pass mark (0.2 eV and 25%, with differences under 50% off and 85% right in sign). RPBE met it. Trends between faces are barely tested. No measured case had a halogen, a precursor or a large ligand, or was on Mo or a silicide.", "That check is of clean faces. Among spectators only two values were checked, water's binding among O on Ru and CO's barrier to burning among O on Rh (with 0.44 of a layer, against the measured 0.5), and the mean absolute error was 0.18 eV (20% of the mean size) in rev-vdW-DF2, 0.33 (37%) in r²SCAN+rVV10, 0.18 (21%) in optB88-vdW and 0.27 (30%) in RPBE. These are too few for a pass.", "A lower arrangement may exist. A fragment that is no step's reactant has seldom had such a start.", "Of 161 random states and tops on covered faces, a search twice as long from another seed found one lower by over 0.1 eV for 29 (18%), by 1.12 eV at most, and only a higher one for 25. It found one for 1 of the 2 that had none.", "In 14 random cases with no spin in the narrower cells, VASP's r²SCAN+rVV10 gave the saddles' heights over their two ends within 0.008 eV of this program's on average (1.0% of their mean size), and 0.04 eV at worst."], "outcome": "The top is a saddle that was converged on DFT's forces, with a negative curvature along its mode. DFT relaxations from its two sides gave the structures before and after it. Those could stop at 0.05 eV/Å, so either may be a shelf and no true minimum.", "top_above_the_reactants_eV": {"covered": {"rev-vdW-DF2": 0.99, "r²SCAN+rVV10": 1.04, "optB88-vdW": 1.06, "RPBE": 1.09, "range": "0.10 eV, 10% of their mean size (0.07 eV without RPBE)"}, "clean": {"rev-vdW-DF2": 0.95, "r²SCAN+rVV10": 1.0, "optB88-vdW": 1.01, "RPBE": 1.0}}, "top_above_the_products_eV": {"covered": {"rev-vdW-DF2": 0.51, "r²SCAN+rVV10": 0.63, "optB88-vdW": 0.45, "RPBE": 0.47, "range": "0.18 eV, 35% of their mean size (0.18 eV without RPBE)"}, "clean": {"rev-vdW-DF2": 0.65, "r²SCAN+rVV10": 0.78, "optB88-vdW": 0.57, "RPBE": 0.57}}, "reaction_energy_eV": {"covered": {"rev-vdW-DF2": 0.48, "r²SCAN+rVV10": 0.41, "optB88-vdW": 0.61, "RPBE": 0.62, "range": "0.21 eV, 40% of their mean size (0.20 eV without RPBE)", "signs": "agree"}, "clean": {"rev-vdW-DF2": 0.29, "r²SCAN+rVV10": 0.22, "optB88-vdW": 0.44, "RPBE": 0.43}}, "rise_of_the_top_from_the_clean_face_eV": {"rev-vdW-DF2": 0.01, "r²SCAN+rVV10": 0.03, "optB88-vdW": -0.01, "RPBE": 0.11, "range": "0.12 eV, of values near zero (0.04 eV without RPBE)", "signs": "too near zero to tell"}, "rates": {"about": "By transition-state theory, at kT/h over the highest in free energy of the top and the two sides, with no tunnelling, diffusion or count of equivalent paths. Where two fragments meet, a constant is per site, and is to be multiplied by both coverages. The adsorbate's atoms vibrate harmonically on a rigid slab, with imaginary modes and those under 50 cm⁻¹ raised to that, which understates the entropy of what is loosely bound. They leave out the layer's own vibrations and the entropy of its arrangements.", "°C": [200, 300, 400], "forward": {"rev-vdW-DF2_zero_point_change_to_the_top_eV": -0.08, "rev-vdW-DF2_prefactor_over_the_top_at_300_°C_per_s": "4.3e+12", "log10_rate_constant_per_s": {"rev-vdW-DF2": [2.9, 4.6, 5.9], "r²SCAN+rVV10": [2.4, 4.2, 5.5], "optB88-vdW": [2.2, 4.1, 5.4], "RPBE": [1.9, 3.8, 5.2], "range": [1.0, 0.8, 0.7], "range_without_RPBE": [0.7, 0.5, 0.5]}}, "backward": {"rev-vdW-DF2_zero_point_change_to_the_top_eV": 0.05, "rev-vdW-DF2_prefactor_over_the_top_at_300_°C_per_s": "1.1e+13", "log10_rate_constant_per_s": {"rev-vdW-DF2": [7.0, 8.1, 8.8], "r²SCAN+rVV10": [5.8, 7.1, 8.0], "optB88-vdW": [7.7, 8.7, 9.3], "RPBE": [7.5, 8.5, 9.2], "range": [1.9, 1.6, 1.3], "range_without_RPBE": [1.9, 1.6, 1.3]}}}, "in_rev-vdW-DF2": {"apart": {"cyclo[C(CHC)CHCHCHCH]*": "C to 3 Ru; C to 1 Ru (×6)", "CHCHCHC(CH)CHC*": "C to 3 Ru (×3); C to 1 Ru (×4); H to 1 Ru"}, "along_the_path": {"before": {"eV_against_the_top_on_the_structures_mesh": -0.77, "parting_C5–C7_Å": 1.45, "bonded": "C to 3 Ru; C to 1 Ru (×5); C to 2 Ru"}, "top": {"eV_against_the_top_on_the_structures_mesh": 0.0, "parting_C5–C7_Å": 2.01, "bonded": "C to 3 Ru; C to 1 Ru (×4); C to 2 Ru (×2)"}, "after": {"eV_against_the_top_on_the_structures_mesh": -0.58, "parting_C5–C7_Å": 2.74, "bonded": "C to 3 Ru (×2); C to 1 Ru (×4); C to 2 Ru"}}, "at_the_top": {"bonds_to_the_slab_Å": {"C1–Ru(s)": [1.99, 2.04, 2.09], "C2–Ru(s)": [2.29], "C4–Ru(s)": [2.28], "C5–Ru(s)": [2.14, 2.19], "C7–Ru(s)": [2.07, 2.38], "C9–Ru(s)": [2.29], "C11–Ru(s)": [2.24]}, "own_bonds_Å": {"C1–C2": 1.42, "C2–C4": 1.49, "C4–C5": 1.49, "C7–C9": 1.43, "C4–C11": 1.42, "C9–C11": 1.46}, "bader_charge_e": -0.99, "bader_charges_e": {"C1": -0.49, "C2": -0.08, "C4": -0.07, "C5": -0.27, "C7": -0.25, "C9": -0.09, "C11": -0.1}, "work_function_eV": {"the_layer_alone": 5.67, "with_it": 4.83}, "wavenumbers_cm-1": "423i 155 186 224 314 359 388 433 480 494 514 545 592 617 688 749 772 786 823 858 868 960 1047 1070 1115 1140 1159 1226 1299 1324 1383 2982 2984 3034 3036 3086", "to_the_nearest_spectators_Å": ["C9–C(l) 3.43", "C2–C(l) 3.80"], "structure_Å": "C1 0.00 0.00 1.25; C2 -0.52 -1.05 2.06; H3 -1.29 -0.93 2.83; C4 0.31 -2.29 1.99; C5 1.77 -2.14 1.71; H6 2.40 -1.69 2.48; C7 2.23 -4.09 1.77; H8 3.11 -4.38 2.36; C9 0.94 -4.61 2.14; H10 0.87 -5.48 2.80; C11 -0.14 -3.63 2.14; H12 -1.13 -3.88 2.53; Ru(s) -1.43 -0.83 -0.03; Ru(s) 1.37 -0.83 -0.01; Ru(s) -0.09 1.58 0.04; Ru(s) -0.16 -3.18 -0.05; Ru(s) 2.61 -3.10 -0.01; Ru(s) 1.31 -5.46 0.05; C(l) -1.21 -7.19 1.42; C(l) -3.97 -2.50 1.41"}}, "run_times": ["a search for a fragment's layers with the learned potential PET-MAD (92 atoms): 2,597 s on 16 vCPUs (AMD EPYC).", "anneals by molecular dynamics, and relaxations with a learned potential, and not DFT (68 atoms): 94 s on one shared H100.", "relaxations with a learned potential, and not DFT (68 atoms): 1 s on one shared H100.", "rev-vdW-DF2 relaxation of a slab in our DFT code, 4 runs (68 atoms): 43 to 53 s each on 16 vCPUs (AMD EPYC).", "rev-vdW-DF2 single point on a slab in our DFT code, with a search for lower electronic states, 3 runs (68 to 80 atoms): 35 to 289 s each on 16 vCPUs (AMD EPYC, Intel Xeon).", "a search for a fragment's poses with the learned potential PET-MAD (76 atoms): 251 s on 16 vCPUs (AMD EPYC).", "a search for a step's saddles with the learned potential PET-MAD, 2 runs (76 to 80 atoms): 345 to 1,389 s each on 16 vCPUs (AMD EPYC, Intel Xeon).", "a search for a fragment's poses among spectators with the learned potential PET-MAD (80 atoms): 470 s on 16 vCPUs (Intel Xeon).", "rev-vdW-DF2 search for a saddle and its ends in our DFT code, with the learned potential PET-MAD choosing the steps (80 atoms): 685 s on 16 vCPUs (AMD EPYC).", "r²SCAN+rVV10 single point on a slab in our DFT code, with a search for lower electronic states, 2 runs (68 to 80 atoms): 127 to 247 s each on 16 vCPUs (AMD EPYC, Intel Xeon).", "optB88-vdW single point on a slab in our DFT code, with a search for lower electronic states, 2 runs (68 to 80 atoms): 58 to 64 s each on 16 vCPUs (AMD EPYC, Intel Xeon).", "RPBE single point on a slab in our DFT code, with a search for lower electronic states, 2 runs (68 to 80 atoms): 33 to 42 s each on 16 vCPUs (AMD EPYC).", "rev-vdW-DF2 force constants of an adsorbate by finite differences in our DFT code, 2 runs (80 atoms): 615 to 681 s each on 16 vCPUs (AMD EPYC, Intel Xeon)."]}